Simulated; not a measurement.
{"formula": "LaFe3Al9", "space_group": "C2/m", "property": "orbital make-up of the electronic states", "method": {"name": "r²SCAN, with Löwdin's projections of the states", "program": "our DFT code", "known_error": "In our tests on 61 crystals, our DFT code and VASP agreed within 0.05 eV on a centre and 1 point on a share nine times in ten, but another choice of orbitals often changes a share by 10 to 60% of itself, and typically moves a centre by 0.1 eV, or by 0.3 for an early metal's d and 0.7 for a metal's p."}, "notes": ["Our DFT code projects the states on free atoms' orbitals, made orthogonal by Löwdin's method, and our own script averages over energy, so counts and shares are approximate.", "A shell's centre is the mean energy of the middle 80% of its filled states, over all its element's atoms, and its marks are the means around their 10% and 90% points. Its count includes its share of the bonds, so a formally empty shell has one too.", "Energies are from the Fermi level, and states are counted down to −12 eV, or −17 for La 5d and Al 3p. A shell may have gaps between its marks, so its centre is a mean and needn't be a level. Weight in a distant band can pull a mark far out, and the centre too.", "Densities of states are of both spins, and are converged to about 5%, except beside narrow peaks and in dips. Those at the Fermi level are averaged over about 0.1 eV, so beside a steep edge they take in its tail.", "The rest of the states lies in shells that aren't named, such as most elements' outer s, or in no orbital, as between the atoms. Most metals' empty p shells aren't projected on, so their neighbours' counts and shares take in part of that weight.", "The d shell of La is wide enough to take in part of the neighbours' states, so its weight in the filled states and at the Fermi level can be too high.", "The f shell of La is empty in the free atom, so its count is mixed in from other states, and its weight in the filled states and at the Fermi level depends much on the projection.", "The remaining notes are on the crystal's structure and ground state.", "r²SCAN puts the magnetic metals Cr, Fe and Co too low in energy beside many of their compounds, so one that has been made can seem unstable, most of all where that element is among its competing phases.", "r²SCAN can give a metal moments that are too large, or that the real one lacks, and can choose the wrong order."], "caution": "The crystal's structure or ground state is in some doubt; see the notes after the results.", "values": {"filled_shells": {"La 5d": {"electrons_per_atom": 2.6, "centre_eV": -2.76, "lower_mark_eV": -6.4, "upper_mark_eV": -0.6}, "La 4f": {"electrons_per_atom": 0.2, "centre_eV": -1.56, "lower_mark_eV": -4.3, "upper_mark_eV": -0.2}, "Fe 3d": {"electrons_per_atom": 6.9, "centre_eV": -2.21, "lower_mark_eV": -4.0, "upper_mark_eV": -0.6}, "Al 3p": {"electrons_per_atom": 2.2, "centre_eV": -3.95, "lower_mark_eV": -8.4, "upper_mark_eV": -1.0}}, "states_at_the_fermi_level_per_eV_per_atom": 0.35, "mean_states_per_eV_per_atom_in_ranges_from_the_fermi_level": {"−1.5 to 0 eV": 0.57, "−0.3 to 0 eV": 0.4, "0 to 0.3 eV": 0.37, "0 to 1.5 eV": 0.46}, "shares_at_the_fermi_level_percent": {"Fe 3d": 43, "Al 3p": 32, "La 5d": 10, "La 4f": 2, "the rest": 13}, "states_at_the_fermi_level_per_eV_per_atom_of_its_element": {"La 5d": 0.46, "La 4f": 0.086, "Fe 3d": 0.66, "Al 3p": 0.16}}, "structure": {"cell": {"a": 5.051, "b": 12.785, "c": 6.736, "beta": 110.8}, "sites": [["La", "2a", 0, 0, 0], ["Fe", "2d", 0, 0.5, 0.5], ["Fe", "4e", 0.25, 0.25, 0], ["Al", "2c", 0, 0, 0.5], ["Al", "8j", 0.0992, 0.3837, 0.2208], ["Al", "8j", 0.1742, 0.1783, 0.3414]], "relaxed_in": "r²SCAN", "starting_structure": "a guess, made by putting other elements into another crystal's structure, and relaxing or resizing it with learned potentials"}, "ground_state": {"method": "r²SCAN", "program": "our DFT code", "energy_above_hull_meV_per_atom": 18, "magnetic_order": "ferromagnetic", "kind_of_order_is_decided_in_this_method": false}, "notes_on_the_results": {"notes": ["Within 1.5 eV of the Fermi level the density of states, per eV and atom and averaged over about 0.1 eV, is highest (0.78) at the lower end of that range. Within 1.5 eV of the Fermi level it is lowest (0.33) at +0.40 eV.", "The remaining notes are on the crystal's structure and ground state.", "The magnetic order is undecided, since the lowest states are too close to rank with confidence."]}, "run_times": {"this_property": ["Our DFT code, r²SCAN single point with density of states (13 atoms, 384 k-points, 2,475-point k-mesh for the density of states, spin-polarised): 2.0 min on 16 vCPUs (AMD EPYC)."]}}